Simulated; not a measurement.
{"property": "binding energies and charge levels of a defect pair", "host": "bixbyite In₂O₃", "formula": "In2O3", "space_group": "Ia-3", "defect": "C on a site of O next to Ga on a site of In", "symbol": "C_O–Ga_In", "method": "The defects' values and the gaps are calculated by DFT, and not measured. The main ones are the hybrid HSE06's, with PBE0's and r²SCAN's beside them where those were obtained. The program is the DFT code, a plane-wave PAW code, at 420 eV, with one mean-value k-point in each supercell. In every functional the cell is held at r²SCAN's lattice, and the host's sites and the distances between them are r²SCAN's. At each charge r²SCAN relaxed many starts in the small cell (sites, bonds made or broken, spins and random moves), and the best of those in the main cell. HSE06 then relaxed the best few at the charges that might be stable, with further starts where a carrier might settle on one atom. PBE0, whose gap is wider, relaxed HSE06's lowest states again. Charged cells have Kumagai and Oba's correction (Phys. Rev. B 89, 195205), by our own code, with the static permittivity. Band edges are the perfect crystal's in the same functional, a hybrid's from a coarse mesh plus r²SCAN's change to a fine one, and they aren't shifted to the measured gap. As a check of the size, r²SCAN's lowest structures were relaxed again in the large cell. There is no spin–orbit coupling, dispersion term or vibrational energy. Each run's spin is collinear and fixed. Open shells with no net spin were tried only on dangling bonds in a covalent crystal, or where some moments had turned over by themselves. Holes on separate anions were mostly tried only with parallel spins, so their net spin is undecided.", "known_error": "Against 60 measured levels of pairs, most of them in Si and none a deep one in an oxide, this method's HSE06 missed by 0.09 eV on average and by at most 0.42, so close levels or spins may be in the wrong order, and 14 of the 60 came out metastable or at or beyond a band's edge. Against 18 measured binding energies HSE06 missed by 0.21 eV on average and by at most 0.74, nearly always binding too strongly. Other functionals' values weren't checked against measurements. Levels in wide-gap oxides and nitrides are probably less sure, since they move with the share of exact exchange. The large cell moved about 95% of r²SCAN's levels and bindings by 0.09 eV or less, though it tends to move a layered host's further. Searching 61 defects again, with three times the random moves, found a lower state in HSE06 for 5 of them, by 0.2 to 0.5 eV, and at 7 of 183 stable charges.", "definitions": "The two parts are nearest neighbours of their kinds of site, and an interstitial lies beside its partner or on an atom beside it. A binding energy is the separate parts' energy less the pair's, so it's positive where they attract. At a fixed charge the parts share it in the cheapest way that their counted states allow, which may leave a hole (h⁺) or an electron (e⁻) to the crystal. At a given Fermi level each has its own stable charge, and electrons come and go at that level. A neutral defect is the lowest of its neutral state and its charged ones with their carriers given to the crystal, at the band's edge or self-trapped. Each charge has the lowest sites, shape and spin that were found for it, so a level may join states on unlike sites. Levels are thermodynamic. Stable charges, structures and unlabelled values are HSE06's. A level at or just beyond an edge is of a localised state, and may lie inside the real gap, above all where HSE06's is too narrow. Another functional's values are for the same charges, from its own valence band, and may lie outside its own gap. They're left out where no such state was obtained in it, or its lowest isn't counted. A state isn't counted if a carrier has over 30% of its weight spread on the far half of the atoms, so shallow, hydrogen-like levels are missing, and such a donor or acceptor shows as charged across the gap. Nor is one in which the host breaks down at an extreme charge, by joining its anions with more holes than the parts bring or by further atoms leaving their sites, though most that have a milder charge's shape do count, as do most pairs with v_O at +2. Such states weren't searched in full. A state's energy is its cell's less the perfect cell's, with its electrons exchanged at the valence band's top and no reservoir for its atoms. Its nearest atoms are in Å from its middle. An atom's moment is the spin in its share of the cell, which can be a neighbour's dangling bond's. A small v is a vacancy.", "notes_with_values_in_HSE06_unless_they_name_another_method": ["Some of these results are doubtful; see the notes after them."], "band_gap_eV": {"HSE06": 2.6, "PBE0": 3.3, "r2SCAN": 1.66}, "binding_energies": {"at_fixed_charge": [{"reaction": "C_O(+6) + Ga_In(0) → C_O–Ga_In(+6)", "binding_eV": {"HSE06": 1.56, "PBE0": 1.57, "r2SCAN": 1.67, "r2SCAN_in_the_large_cell": 1.58}}, {"reaction": "C_O(+4) + Ga_In(0) → C_O–Ga_In(+4)", "binding_eV": {"HSE06": 1.09, "PBE0": 1.1, "r2SCAN": 1.02, "r2SCAN_in_the_large_cell": 0.96}}, {"reaction": "C_O(+4) + Ga_In(0) + e⁻ → C_O–Ga_In(+3)", "binding_eV": {"HSE06": 1.54}}, {"reaction": "C_O(+2) + Ga_In(0) → C_O–Ga_In(+2)", "binding_eV": {"HSE06": 1.16, "PBE0": 1.15, "r2SCAN": 1.17}}], "by_fermi_level_in_HSE06": [{"fermi_level": "the host's own trapped hole's", "reaction": "C_O(+6) + Ga_In(+1) + e⁻ → C_O–Ga_In(+6)", "binding_eV": {"HSE06": 1.43}}, {"fermi_level": "mid-gap", "reaction": "C_O(+6) + Ga_In(0) → C_O–Ga_In(+6)", "binding_eV": {"HSE06": 1.56}}, {"fermi_level": "the conduction band's bottom", "reaction": "C_O(+2) + Ga_In(0) → C_O–Ga_In(+2)", "binding_eV": {"HSE06": 1.16}}], "between_neutral_defects_in_HSE06": {"binding_eV": {"HSE06": 1.16}, "with_their_carriers_in_the_crystal": ["C_O–Ga_In(+2)", "C_O(+2)"]}}, "stable_charges_in_HSE06": [6, 4, 3, 2], "charge_transition_levels": [{"transition": "(+6/+4)", "above_valence_band_eV": {"HSE06": 1.57, "PBE0": 1.95, "r2SCAN": 0.72, "r2SCAN_in_the_large_cell": 0.72}, "below_conduction_band_in_HSE06_eV": 1.03}, {"transition": "(+4/+3)", "above_valence_band_eV": {"HSE06": 2.15, "PBE0": 2.55}, "below_conduction_band_in_HSE06_eV": 0.45}, {"transition": "(+3/+2)", "above_valence_band_eV": {"HSE06": 2.26, "PBE0": 2.66}, "below_conduction_band_in_HSE06_eV": 0.34}], "parts_alone": {"C_O": {"stable_charges_in_HSE06": [6, 4, 2], "charge_transition_levels": [{"transition": "(+6/+4)", "above_valence_band_eV": {"HSE06": 1.34, "PBE0": 1.72, "r2SCAN": 0.39, "r2SCAN_in_the_large_cell": 0.41}, "below_conduction_band_in_HSE06_eV": 1.26}, {"transition": "(+4/+2)", "above_valence_band_eV": {"HSE06": 2.24, "PBE0": 2.63, "r2SCAN": 1.45}, "below_conduction_band_in_HSE06_eV": 0.36}], "levels_of_metastable_charges_between": [{"transition": "(+6/+5)", "above_valence_band_eV": {"HSE06": 1.45, "PBE0": 1.84, "r2SCAN": 0.59, "r2SCAN_in_the_large_cell": 0.53}, "below_conduction_band_in_HSE06_eV": 1.16}, {"transition": "(+5/+4)", "above_valence_band_eV": {"HSE06": 1.24, "PBE0": 1.6, "r2SCAN": 0.19, "r2SCAN_in_the_large_cell": 0.3}, "below_conduction_band_in_HSE06_eV": 1.36}, {"transition": "(+3/+2)", "above_valence_band_eV": {"HSE06": 1.51, "r2SCAN": 0.74}, "below_conduction_band_in_HSE06_eV": 1.1}], "levels_at_or_just_beyond_an_edge_in_HSE06": [{"transition": "(+2/-1)", "above_valence_band_eV": {"HSE06": 2.73, "PBE0": 3.11, "r2SCAN": 1.87}, "below_conduction_band_in_HSE06_eV": -0.13, "below_conduction_band_in_PBE0_eV": 0.19}]}, "Ga_In": {"stable_charges_in_HSE06": [1, 0], "charge_transition_levels": [{"transition": "(+1/0)", "above_valence_band_eV": {"HSE06": 0.24, "PBE0": 0.62}, "below_conduction_band_in_HSE06_eV": 2.36}]}}, "states": [{"method": "HSE06", "charge": 6, "stable_for_fermi_levels_eV": [0.0, 1.57], "net_spin_μB": 0, "structure": "One O lies between the sites, with 1 C at 1.27 Å, 1 Ga at 2.00 Å, 4 O at 2.21 to 2.78 Å and 1 In at 2.63 Å. One C lies between the sites, with 3 O at 1.27 to 1.28 Å and 1 In at 2.57 Å. One Ga lies 0.67 Å from a 6-fold site of In, with 4 O at 1.83 to 2.00 Å. A 4-fold site of O is empty, 2.57 Å from the O, 3.15 Å from the C and 2.63 Å from the Ga. A 4-fold site of O is empty, 1.17 Å from the O, 2.23 Å from the C and 2.50 Å from the Ga. The two empty sites are 3.33 Å apart. Of the host's other atoms, these have drawn apart: In–O from 2.23 to 2.92 Å.", "energy_eV": {"HSE06": 2125.242}, "of_which_Kumagai_Oba_correction_eV": 4.531, "nearest_atoms": ["O 0.52 -0.13 0.16", "C 1.32 0.68 -0.41", "Ga -0.95 -0.64 -1.08", "O 1.08 1.17 -1.57", "O 2.38 1.07 0.19", "O -1.84 0.74 -1.88", "O -1.90 -1.48 0.23", "O 0.30 -1.57 -2.06", "In 2.32 -0.23 2.08", "In -0.54 2.44 2.29", "In -2.89 -0.30 1.87", "In 1.95 -2.46 -0.81", "In -3.34 2.11 -0.85", "In -0.78 -2.92 1.59", "O -2.00 1.17 3.13", "O 3.25 -1.50 0.66", "O -4.13 0.83 0.65", "O 0.73 -3.69 0.30", "In 1.94 3.15 -0.74", "O 0.22 3.35 0.58", "O 0.72 0.73 2.94", "O 3.07 -1.15 -2.12"], "next_state_found": {"method": "HSE06", "higher_by_eV": {"HSE06": 0.45}, "net_spin_μB": 0, "structure": "One O lies between the sites, with 1 C at 1.39 Å, 1 Ga at 1.92 Å, 4 O at 2.26 to 2.85 Å and 2 In at 2.42 to 2.77 Å. One Ga lies 0.47 Å from a 6-fold site of In, with 4 O at 1.84 to 1.92 Å. One C lies between the sites, with 4 O at 1.36 to 1.43 Å. A 4-fold site of O is empty, 2.13 Å from the O, 2.56 Å from the Ga and 2.51 Å from the C. A 4-fold site of O is empty, 1.06 Å from the O, 2.42 Å from the Ga and 2.28 Å from the C. The two empty sites are 2.83 Å apart. Of the host's other atoms, these have drawn apart: In–O from 2.23 to 3.05 Å and In–O from 2.21 to 3.39 Å."}}, {"method": "HSE06", "charge": 4, "stable_for_fermi_levels_eV": [1.57, 2.15], "net_spin_μB": 0, "structure": "One C lies between the sites, with 2 O at 1.26 Å and 1 Ga at 1.91 Å. One Ga lies 0.78 Å from a 6-fold site of In, with 3 O at 1.84 to 1.86 Å and 1 C at 1.91 Å. A 4-fold site of O is empty, 2.81 Å from the C and 2.43 Å from the Ga. Those two atoms are 1.91 Å apart.", "energy_eV": {"HSE06": 2128.392}, "of_which_Kumagai_Oba_correction_eV": 2.027, "nearest_atoms": ["C -0.36 0.40 1.27", "Ga -0.60 0.73 -0.60", "O 0.42 1.17 1.89", "O -1.06 -0.50 1.82", "O -1.77 2.13 -0.87", "O 0.98 1.53 -1.14", "O -1.65 -0.70 -1.17", "In 2.65 -2.18 0.56", "In 2.23 0.18 -2.24", "In -0.50 -2.17 -2.29", "O 3.43 -0.67 -0.71", "O 0.59 -0.66 -3.28", "O 0.95 -2.93 1.47", "In -3.01 0.86 -2.21", "In -0.40 3.12 -2.24"], "next_state_found": {"method": "HSE06", "higher_by_eV": {"HSE06": 0.15}, "net_spin_μB": 0, "structure": "One O lies between the sites, with 1 C at 1.26 Å, 2 O at 2.14 to 2.71 Å and 2 In at 2.19 to 2.57 Å. One C lies between the sites, with 2 O at 1.26 to 1.28 Å and 1 Ga at 2.00 Å. One Ga lies 0.48 Å from a 6-fold site of In, with 4 O at 1.89 to 2.05 Å and 1 C at 2.00 Å. A 4-fold site of O is empty, 1.72 Å from the O, 2.86 Å from the C and 4.72 Å from the Ga. A 4-fold site of O is empty, 1.80 Å from the O, 1.77 Å from the C and 2.47 Å from the Ga. The two empty sites are 3.33 Å apart."}}, {"method": "HSE06", "charge": 3, "stable_for_fermi_levels_eV": [2.15, 2.26], "net_spin_μB": 1, "structure": "One C lies between the sites, with 2 O at 1.26 Å and 1 Ga at 1.91 Å. One Ga lies 0.77 Å from a 6-fold site of In, with 3 O at 1.85 to 1.86 Å and 1 C at 1.91 Å. A 4-fold site of O is empty, 2.82 Å from the C and 2.41 Å from the Ga. Those two atoms are 1.91 Å apart. No atom near it has a moment of 0.1 μB.", "energy_eV": {"HSE06": 2130.542}, "of_which_Kumagai_Oba_correction_eV": 1.177, "nearest_atoms": ["C -0.37 0.41 1.28", "Ga -0.60 0.71 -0.60", "O 0.42 1.18 1.89", "O -1.06 -0.49 1.83", "O -1.77 2.12 -0.85", "O 0.97 1.56 -1.14", "O -1.68 -0.69 -1.17", "In 2.59 -2.16 0.52", "In -0.45 -2.16 -2.24", "In 2.22 0.16 -2.22", "O 3.49 -0.67 -0.73", "O 0.59 -0.66 -3.34", "O 0.94 -2.95 1.51", "In -3.01 0.85 -2.21", "In -0.41 3.12 -2.23"]}, {"method": "HSE06", "charge": 2, "stable_for_fermi_levels_eV": [2.26, 2.6], "net_spin_μB": 0, "structure": "One C lies between the sites, with 2 O at 1.26 to 1.27 Å and 1 Ga at 1.91 Å. One Ga lies 0.74 Å from a 6-fold site of In, with 3 O at 1.87 to 1.88 Å and 1 C at 1.91 Å. A 4-fold site of O is empty, 2.84 Å from the C and 2.36 Å from the Ga. Those two atoms are 1.91 Å apart.", "energy_eV": {"HSE06": 2132.804}, "of_which_Kumagai_Oba_correction_eV": 0.513, "nearest_atoms": ["C -0.38 0.44 1.28", "Ga -0.58 0.67 -0.60", "O 0.40 1.23 1.89", "O -1.08 -0.44 1.87", "O -1.75 -0.67 -1.14", "O 0.96 1.59 -1.14", "O -1.76 2.12 -0.84", "In 2.46 -2.11 0.42", "In -0.29 -2.13 -2.10", "In 2.19 0.11 -2.18", "O 3.61 -0.65 -0.76", "O 0.60 -0.64 -3.44", "In -3.01 0.85 -2.20", "In -0.41 3.11 -2.22", "O 0.92 -2.99 1.57"], "next_state_found": {"method": "HSE06", "higher_by_eV": {"HSE06": 0.53}, "net_spin_μB": 0, "structure": "One C lies between the sites, with 1 O at 1.26 Å, 1 Ga at 1.97 Å and 1 In at 2.43 Å. One Ga lies 0.48 Å from a 6-fold site of In, with 4 O at 1.91 to 2.11 Å and 1 C at 1.97 Å. A 4-fold site of O is empty, 1.30 Å from the C and 2.44 Å from the Ga. Those two atoms are 1.97 Å apart. Of the host's other atoms, these have drawn apart: In–O from 2.23 to 2.91 Å."}}, {"method": "HSE06", "charge": 1, "stable_for_fermi_levels_eV": null, "net_spin_μB": 1, "structure": "One C lies between the sites, with 1 O at 1.37 Å, 1 Ga at 1.95 Å and 1 In at 2.42 Å. One Ga lies 0.38 Å from a 6-fold site of In, with 4 O at 1.93 to 2.10 Å and 1 C at 1.95 Å. A 4-fold site of O is empty, 1.13 Å from the C and 2.34 Å from the Ga. Those two atoms are 1.95 Å apart. Of the host's other atoms, these have drawn apart: In–O from 2.23 to 2.93 Å. Its largest moments, in μB, are 0.61 on C and 0.13 on O.", "energy_eV": {"HSE06": 2135.849}, "of_which_Kumagai_Oba_correction_eV": 0.095}, {"method": "HSE06", "charge": 0, "stable_for_fermi_levels_eV": null, "net_spin_μB": 0, "structure": "One C lies between the sites, with 1 O at 1.50 Å, 1 Ga at 1.93 Å and 2 In at 2.30 to 2.31 Å. One Ga lies 0.31 Å from a 6-fold site of In, with 1 C at 1.93 Å and 5 O at 1.95 to 2.53 Å. A 4-fold site of O is empty, 1.01 Å from the C and 2.25 Å from the Ga. Those two atoms are 1.93 Å apart.", "energy_eV": {"HSE06": 2138.856}, "of_which_Kumagai_Oba_correction_eV": 0}, {"method": "HSE06", "charge": -1, "stable_for_fermi_levels_eV": null, "net_spin_μB": 1, "structure": "One C lies on a 4-fold site of O, with 1 Ga at 1.99 Å, 3 In at 2.17 to 2.38 Å and 1 O at 2.81 Å. One Ga lies on a 6-fold site of In, with 4 O at 1.95 to 2.46 Å and 1 C at 1.99 Å. Those two atoms are 1.99 Å apart. Its largest moments, in μB, are 0.70 on C.", "energy_eV": {"HSE06": 2141.948}, "of_which_Kumagai_Oba_correction_eV": 0.184}], "search": {"charges_tried": [-4, -3, -2, -1, 0, 1, 2, 3, 4, 5, 6, 7, 8], "r2SCAN_relaxations_in_the_small_cell": 718, "r2SCAN_relaxations_in_the_main_cell": 61, "HSE06_relaxations": 19}, "host_crystal": {"lattice": "relaxed in r²SCAN", "primitive_cell_Å": ["5.0785 5.0785 5.0785", "5.0785 -5.0785 -5.0785", "-5.0785 5.0785 -5.0785"], "atoms_Å": ["In 0.0000 0.0000 0.0000", "In 0.0000 5.0785 0.0000", "In 0.0000 0.0000 -5.0785", "In 5.0785 0.0000 0.0000", "In -2.1945 5.0785 -2.5393", "In 7.2731 0.0000 -2.5393", "In 2.1945 0.0000 -2.5393", "In 2.8840 5.0785 -2.5393", "In 2.5393 2.8840 0.0000", "In 2.5393 2.1945 -5.0785", "In 7.6178 2.1945 0.0000", "In -2.5393 2.8840 -5.0785", "In 0.0000 2.5393 -7.2731", "In 5.0785 2.5393 2.1945", "In 5.0785 2.5393 -2.8840", "In 0.0000 2.5393 -2.1945", "O 0.9685 1.4232 -3.7361", "O 4.1100 3.6553 -1.3424", "O -0.9685 3.6553 -3.7361", "O 6.0471 1.4232 -1.3424", "O 0.9685 8.7339 -1.3424", "O 4.1100 -3.6553 -3.7361", "O -0.9685 6.5017 -1.3424", "O 6.0471 -1.4232 -3.7361", "O 1.3424 6.0471 -3.6553", "O 3.7361 -0.9685 -1.4232", "O 1.3424 4.1100 -1.4232", "O 3.7361 0.9685 -3.6553", "O 3.7361 6.0471 3.6553", "O 1.3424 -0.9685 -8.7339", "O 3.7361 4.1100 1.4232", "O 1.3424 0.9685 -6.5017", "O 1.4232 6.4210 0.9685", "O 3.6553 -1.3424 -6.0471", "O 3.6553 6.4210 -0.9685", "O 1.4232 -1.3424 -4.1100", "O 3.6553 3.7361 -4.1100", "O 1.4232 1.3424 -0.9685", "O 1.4232 3.7361 -6.0471", "O 3.6553 1.3424 0.9685"], "static_permittivity_in_r2SCAN_xx_yy_zz": [10.5, 10.5, 10.5], "supercells": {"small": {"atoms": 80, "nearest_image_Å": 10.2}, "main": {"atoms": 160, "nearest_image_Å": 14.4, "matrix": [[-1, 1, 0], [-1, -1, -2], [-1, -2, -1]], "k_point": [-0.02, 0.52, -0.25]}, "large": {"atoms": 320, "nearest_image_Å": 17.6}}}, "notes_on_the_results": {"notes_with_values_in_HSE06_unless_they_name_another_method": ["C_O–Ga_In(+6) has a charge correction of 4.5 eV, so its energy is less sure.", "C_O–Ga_In(+6) fits a point charge poorly, so its correction may be off by 0.2 eV, by a rough estimate.", "C_O(+6) moves, in r²SCAN, by -0.20 eV in the large cell, so its energy isn't converged with the size.", "C_O(+6) has a charge correction of 5.0 eV, so its energy is less sure.", "C_O(+6) fits a point charge poorly, so its correction may be off by 0.3 eV, by a rough estimate.", "C_O(+4) has a state in which atoms of the host have joined or left their sites, which isn't counted, whether the host or a guest holds the further holes. It would lie under the less positive charges for a Fermi level below 2.35 eV. The state that is given lies 0.23 eV above it.", "In HSE06 the host traps a hole by itself, 0.11 eV from the band's edge, so a further one that a defect holds no more than 0.05 eV deeper isn't counted."]}, "run_times": ["search of many r²SCAN relaxations, four at a time, in the small cell, 16 runs (80 atoms): 365 to 2,213 s each on 16 vCPUs (AMD EPYC, Intel Xeon).", "r²SCAN relaxation, in the main cell, 70 runs: 64 to 467 s each on 8 vCPUs (AMD EPYC, Intel Xeon).", "HSE06 band edges, in the primitive cell (40 atoms): 15 s on 32 vCPUs (AMD EPYC).", "r²SCAN band edges, in the primitive cell, 2 runs (40 atoms): 7 to 12 s each on 32 vCPUs (AMD EPYC).", "HSE06 relaxation, in the main cell, 20 runs: 6 to 18 s each on one H100.", "r²SCAN relaxation, in the large cell: 54 s on 32 vCPUs (AMD EPYC).", "r²SCAN relaxation, in the large cell, 4 runs: 7 to 12 s each on one H100.", "PBE0 relaxation, in the main cell, 5 runs: 6 to 17 s each on one H100.", "PBE0 band edges, in the primitive cell (40 atoms): 12 s on 32 vCPUs (AMD EPYC)."]}